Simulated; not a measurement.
{"formula": "AgBi2VO6", "space_group": "R3", "property": "Bader charges", "method": {"name": "r²SCAN, with Bader's analysis of the density", "program": "our DFT code", "known_error": "In our tests on over 100 crystals, our DFT code's and VASP's mean charges of an element differed by 0.01 e in the median, and by about 0.3 e at most, in perchlorates, where our DFT code's match a calculation with all the electrons."}, "notes": ["Sites are numbered by element in the order of the structure's list, and are given only where an element's atoms differ by 0.05 e or more.", "A Bader charge is not an oxidation state: in a salt it's usually smaller, and in an alloy it also counts how the atoms share the space.", "Our own script averages the atoms' charges, and gives any maximum of the density on a bond between two like atoms of a non-metal or metalloid to those atoms.", "The values leave out spin–orbit coupling.", "The remaining notes are on the crystal's structure and ground state.", "r²SCAN puts Cu's and Ag's filled d levels too high, so such a compound's gap is typically 0.8 to 1.5 eV too narrow, and can close.", "With spin–orbit coupling a gap in r²SCAN is usually too narrow, so it needn't be nearer the real one than the gap without."], "caution": "The crystal's structure or ground state is in some doubt; see the notes after the results.", "values": {"mean_charges_e": {"Ag": 0.64, "Bi": 1.99, "V": 2.28, "O": -1.15}, "charges_of_unlike_sites_e": {"O1": -1.2, "O2": -1.1}, "mean_basin_volumes_Å3": {"Ag": 18.6, "Bi": 18.3, "V": 6.7, "O": 13.0}}, "structure": {"cell": {"a": 5.808, "c": 14.346}, "sites": [["Ag", "3a", 0, 0, 0], ["Bi", "3a", 0, 0, 0.2533], ["Bi", "3a", 0, 0, 0.75], ["V", "3a", 0, 0, 0.4692], ["O", "9b", 0.0064, 0.7453, 0.3638], ["O", "9b", 0.0592, 0.2946, 0.5225]], "relaxed_in": "r²SCAN", "starting_structure": "a calculated one from the Alexandria database"}, "ground_state": {"method": "r²SCAN", "program": "our DFT code", "energy_above_hull_meV_per_atom": 89, "magnetic_order": "none"}, "notes_on_the_results": {"notes": ["The remaining notes are on the crystal's structure and ground state.", "By learned potentials' estimate, a mixture with Bi₃VO₇ (from OQMD, space group P-1), which is large and not calculated here, lies about 6 meV per atom below the lowest calculated mixture of competing phases. That is too little for an estimate to count, so the energy above the hull may be too low. The estimate rests on a structure that a learned potential relaxed, and DFT didn't."]}, "run_times": {"this_property": ["Our DFT code, r²SCAN single point with Bader charges (10 atoms, 7×7×7 k-mesh): 23 s on 4 vCPUs (AMD EPYC)."]}}